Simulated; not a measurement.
{"formula": "Sr2MnTeO6", "space_group": "I4/m", "property": "shifts of the vibrations at Γ with pressure", "method": {"name": "harmonic modes at Γ, from force constants by displacements in r²SCAN+U, in cells with 2% less and more volume, with the shape and atoms relaxed, in the same magnetic order", "program": "The DFT code, with our own scripts for the modes and their slopes", "known_error": "We haven't tested a magnet's slopes against measurement, but in 14 insulators without moments, half of 62 measured slopes, all under 10 cm⁻¹ per GPa, were met within 0.4."}, "notes": ["A Grüneisen parameter is −d ln ν/d ln V, and a slope is that times the frequency over the bulk modulus, both at zero pressure and 0 K.", "A line whose frequency is imaginary or zero is given no shift.", "In our tests, two codes' Grüneisen parameters differed by up to 0.15 for lines above 170 cm⁻¹, and mostly by up to 0.4 for those from 90 to 150, and none under 90 was compared. For a line near 90 cm⁻¹ that pressure softens fast, they were −5.9 and −4.4.", "Polar modes are taken at their transverse frequencies.", "An imaginary frequency means that in r²SCAN+U the crystal would distort along that vibration.", "A negative frequency is an imaginary one.", "The values leave out spin–orbit coupling.", "The remaining notes are on the crystal's structure and ground state.", "In our tests on oxides of divalent Mn or Ni, the gap in r²SCAN with a U was mostly too narrow, by up to 1.8 eV.", "r²SCAN+U can choose the wrong magnetic order, or give one to a crystal that really has none."], "caution": "Some of these results are doubtful; see the notes after them.", "values": {"highest_mode_slope_cm-1_per_GPa": null, "highest_mode_gruneisen_parameter": null, "least_gruneisen_parameter_of_modes_from_50_cm-1": null, "modes": [{"frequency_cm-1": -43, "symmetry": "Eg", "allowed_in": "Raman", "gruneisen_parameter": null, "slope_cm-1_per_GPa": null, "kinetic_energy_and_motion": "O 91%"}, {"frequency_cm-1": 130, "symmetry": "Eu", "allowed_in": "infrared", "gruneisen_parameter": null, "slope_cm-1_per_GPa": null, "kinetic_energy_and_motion": "Sr 60%, O 20%, Te 17%"}, {"frequency_cm-1": 137, "symmetry": "Eg", "allowed_in": "Raman", "gruneisen_parameter": null, "slope_cm-1_per_GPa": null, "kinetic_energy_and_motion": "Sr 91%"}, {"frequency_cm-1": 144, "symmetry": "Bg", "allowed_in": "Raman", "gruneisen_parameter": null, "slope_cm-1_per_GPa": null, "kinetic_energy_and_motion": "Sr 100%"}, {"frequency_cm-1": 160, "symmetry": "Au", "allowed_in": "infrared", "gruneisen_parameter": null, "slope_cm-1_per_GPa": null, "kinetic_energy_and_motion": "Sr 61%, Te 19%"}, {"frequency_cm-1": 196, "symmetry": "Ag", "allowed_in": "Raman", "gruneisen_parameter": null, "slope_cm-1_per_GPa": null, "kinetic_energy_and_motion": "O 100%"}, {"frequency_cm-1": 220, "symmetry": "Eu", "allowed_in": "infrared", "gruneisen_parameter": null, "slope_cm-1_per_GPa": null, "kinetic_energy_and_motion": "Mn 75%, O 22%"}, {"frequency_cm-1": 227, "symmetry": "Au", "allowed_in": "infrared", "gruneisen_parameter": null, "slope_cm-1_per_GPa": null, "kinetic_energy_and_motion": "Mn 77%, O 18%"}, {"frequency_cm-1": 267, "symmetry": "Eu", "allowed_in": "infrared", "gruneisen_parameter": null, "slope_cm-1_per_GPa": null, "kinetic_energy_and_motion": "O 93%"}, {"frequency_cm-1": 292, "symmetry": "Bu", "allowed_in": "neither Raman nor infrared", "gruneisen_parameter": null, "slope_cm-1_per_GPa": null, "kinetic_energy_and_motion": "O 100%"}, {"frequency_cm-1": 366, "symmetry": "Eu", "allowed_in": "infrared", "gruneisen_parameter": null, "slope_cm-1_per_GPa": null, "kinetic_energy_and_motion": "O 53%, Te 42%"}, {"frequency_cm-1": 371, "symmetry": "Au", "allowed_in": "infrared", "gruneisen_parameter": null, "slope_cm-1_per_GPa": null, "kinetic_energy_and_motion": "O 56%, Te 40%"}, {"frequency_cm-1": 406, "symmetry": "Eg", "allowed_in": "Raman", "gruneisen_parameter": null, "slope_cm-1_per_GPa": null, "kinetic_energy_and_motion": "O 100%"}, {"frequency_cm-1": 417, "symmetry": "Bg", "allowed_in": "Raman", "gruneisen_parameter": null, "slope_cm-1_per_GPa": null, "kinetic_energy_and_motion": "O 100%"}, {"frequency_cm-1": 567, "symmetry": "Ag", "allowed_in": "Raman", "gruneisen_parameter": null, "slope_cm-1_per_GPa": null, "kinetic_energy_and_motion": "O 100%; stretches Te–O"}, {"frequency_cm-1": 569, "symmetry": "Bg", "allowed_in": "Raman", "gruneisen_parameter": null, "slope_cm-1_per_GPa": null, "kinetic_energy_and_motion": "O 100%; stretches Te–O"}, {"frequency_cm-1": 637, "symmetry": "Eu", "allowed_in": "infrared", "gruneisen_parameter": null, "slope_cm-1_per_GPa": null, "kinetic_energy_and_motion": "O 91%; stretches Te–O"}, {"frequency_cm-1": 638, "symmetry": "Au", "allowed_in": "infrared", "gruneisen_parameter": null, "slope_cm-1_per_GPa": null, "kinetic_energy_and_motion": "O 91%; stretches Te–O"}, {"frequency_cm-1": 686, "symmetry": "Ag", "allowed_in": "Raman", "gruneisen_parameter": null, "slope_cm-1_per_GPa": null, "kinetic_energy_and_motion": "O 100%; stretches Te–O"}], "bulk_modulus_GPa": 135, "percent_change_of_axes_for_1_percent_of_volume": {"a": 0.36, "c": 0.28}}, "structure": {"cell": {"a": 5.651, "c": 8.146}, "sites": [["Sr", "4d", 0, 0.5, 0.25], ["Mn", "2a", 0, 0, 0], ["Te", "2b", 0, 0, 0.5], ["O", "4e", 0, 0, 0.2627], ["O", "8h", 0.2168, 0.3093, 0]], "relaxed_in": "r²SCAN+U (U = 1.7 eV on Mn)", "starting_structure": "a calculated one from the Open Quantum Materials Database"}, "ground_state": {"method": "r²SCAN+U", "program": "dft", "energy_above_hull_meV_per_atom": 0, "magnetic_order": "antiferromagnetic"}, "notes_on_the_results": {"notes": ["No shift counts as a value, since the structure is unstable as calculated.", "Its harmonic spectrum, by frozen waves, has a mode of 43i cm⁻¹ at Γ, so the crystal may distort at 0 K, and all of this is for the undistorted structure."]}, "run_times": {"this_property": ["r²SCAN+U relaxation in a fixed cell, 5 runs (20 atoms, 150 k-points, spin-polarised): from 13 s (1 step) to 24 s (3 steps) on 16 vCPUs (AMD EPYC), summing to 87 s.", "r²SCAN+U finite-difference Γ-point phonons with their ground state, 3 runs (20 atoms, 64 k-points, spin-polarised): 3.8 to 4.4 min each on 16 vCPUs (Intel Xeon), summing to 12 min.", "Together these used 3.7 vCPU-hours."]}}